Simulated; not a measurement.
{"formula": "Ba3Cu2Zn2As4", "space_group": "P-3m1", "property": "orbital make-up of the electronic states", "method": {"name": "r²SCAN+rVV10, with Löwdin's projections of the states", "program": "our DFT code", "known_error": "In our tests on 61 crystals, our DFT code and VASP agreed within 0.05 eV on a centre and 1 point on a share nine times in ten, but another choice of orbitals often changes a share by 10 to 60% of itself, and typically moves a centre by 0.1 eV, or by 0.3 for an early metal's d and 0.7 for a metal's p."}, "notes": ["Our DFT code projects the states on free atoms' orbitals, made orthogonal by Löwdin's method, and our own script averages over energy, so counts and shares are approximate.", "A shell's centre is the mean energy of the middle 80% of its filled states, over all its element's atoms, and its marks are the means around their 10% and 90% points. Its count includes its share of the bonds, so a formally empty shell has one too.", "In our tests against measurement (in arXiv:1505.05245 and arXiv:2007.11150), r²SCAN put the d states of Zn and Cd 1.6 to 3.2 eV too high.", "Energies are from the Fermi level, and states are counted down to −12 eV, or −17 for Ba 5p, Zn 3d, As 4s and As 4p. A shell may have gaps between its marks, so its centre is a mean and needn't be a level. Weight in a distant band can pull a mark far out, and the centre too.", "Densities of states are of both spins, and are converged to about 5%, except beside narrow peaks and in dips. Those at the Fermi level are averaged over about 0.1 eV, so beside a steep edge they take in its tail.", "The rest of the states lies in shells that aren't named, such as most elements' outer s, or in no orbital, as between the atoms. Most metals' empty p shells aren't projected on, so their neighbours' counts and shares take in part of that weight.", "The empty d shell of Ba is projected on for the shares, and not for the counts.", "The d shell of Ba is wide enough to take in part of the neighbours' states, so its weight at the Fermi level can be too high.", "These states are calculated without spin–orbit coupling, which would split Ba 5p."], "caution": "The crystal's structure or ground state is in some doubt; see the notes after the results.", "values": {"filled_shells": {"Ba 5p": {"electrons_per_atom": 6.0, "centre_eV": -13.89, "lower_mark_eV": -14.3, "upper_mark_eV": -12.9}, "Cu 3d": {"electrons_per_atom": 9.8, "centre_eV": -3.11, "lower_mark_eV": -3.8, "upper_mark_eV": -2.0}, "Zn 3d": {"electrons_per_atom": 10.0, "centre_eV": -7.67, "lower_mark_eV": -7.8, "upper_mark_eV": -7.4}, "As 4s": {"electrons_per_atom": 1.8, "centre_eV": -11.0, "lower_mark_eV": -12.5, "upper_mark_eV": -7.8}, "As 4p": {"electrons_per_atom": 4.7, "centre_eV": -2.86, "lower_mark_eV": -5.4, "upper_mark_eV": -1.3}}, "states_at_the_fermi_level_per_eV_per_atom": 0.027, "mean_states_per_eV_per_atom_in_ranges_from_the_fermi_level": {"−1.5 to 0 eV": 0.3, "−0.3 to 0 eV": 0.026, "0 to 0.3 eV": 0.082, "0 to 1.5 eV": 0.33}, "shares_at_the_fermi_level_percent": {"Ba 5d": 45, "As 4p": 27, "Cu 3d": 10, "As 4s": 1, "the rest": 16}, "states_at_the_fermi_level_per_eV_per_atom_of_its_element": {"Ba 5d": 0.044, "Cu 3d": 0.014, "Zn 3d": 0.0, "As 4s": 0.001, "As 4p": 0.02}}, "structure": {"cell": {"a": 4.295, "c": 16.722}, "sites": [["Ba", "1a", 0, 0, 0], ["Ba", "2c", 0, 0, 0.2753], ["Cu", "2d", "1/3", "2/3", 0.1381], ["Zn", "2d", "1/3", "2/3", 0.5566], ["As", "2d", "1/3", "2/3", 0.4027], ["As", "2d", "1/3", "2/3", 0.8624]], "relaxed_in": "r²SCAN+rVV10", "starting_structure": "a calculated one from the Alexandria database"}, "ground_state": {"method": "r²SCAN+rVV10", "program": "our DFT code", "energy_above_hull_meV_per_atom": 21, "magnetic_order": "none"}, "notes_on_the_results": {"notes": ["Within 1.5 eV of the Fermi level the density of states, per eV and atom and averaged over about 0.1 eV, is highest (1.07) at −1.45 eV. It stays above half of that from −2.48 to −1.18 eV, which reaches beyond those 1.5 eV. Within 1.5 eV of the Fermi level it is lowest (0.017) at −0.05 eV.", "The remaining notes are on the crystal's structure and ground state.", "The ground state's bands, in r²SCAN+rVV10, touch or overlap only slightly, and that functional can close a real gap."]}, "run_times": {"this_property": ["Our DFT code, r²SCAN+rVV10 single point with density of states, 2 runs (11 atoms, 300 k-points, 1,296-point k-mesh for the density of states): 30 to 31 s each on 16 vCPUs (AMD EPYC).", "Of these, the runs added for the analysis of the shells (methods run: r²SCAN+rVV10) used 8.3 vCPU-minutes.", "Of these, the runs added for the analysis of the Fermi level (methods run: r²SCAN+rVV10) used 8.0 vCPU-minutes.", "A calculation may also rest on runs that weren't added for it."]}}